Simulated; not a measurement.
{"formula": "CuZnTi(PO4)3", "space_group": "R3c", "property": "relaxed structure and formation energy", "method": {"name": "r²SCAN", "program": "dft", "known_error": "On oxides and halides in our tests, it missed measured formation enthalpies by 0.07 eV per atom and volumes by 1% on average. Its competing phases and elements may have used any of our builds. Put on one zero, their energies agreed within 0.13 meV per atom in nine of ten, but about one magnetic run in fifty ended in another state."}, "notes": ["A learned potential took the relaxation's first steps, and DFT finished it. No distortion of lower symmetry was looked for, except any that an order of spins or orbitals brings, so the crystal may be unstable against one.", "The hull is built from a list of measured and predicted phases of these elements, in the same method. Most of those were relaxed by a learned potential and then loosely by DFT, which in a few left the potential's cell as it was.", "In our tests the cohesive energies of 22 transition metals missed by 0.4 eV per atom on average, and a compound carries its elements' errors in proportion.", "A label such as O1 counts that element's sites, in the structure's order.", "Our list of phases has no other structure of this formula, so none was compared.", "The relaxed crystal is itself among the listed phases, one from the Materials Project.", "r²SCAN can choose the wrong magnetic order, or give one to a crystal that really has none."], "caution": "Some of these results are doubtful; see the notes after them.", "structure": {"cell": {"a": 8.504, "c": 20.391}, "sites": [["Cu", "6a", 0, 0, 0.0017], ["Zn", "6a", 0, 0, 0.142], ["Ti", "6a", 0, 0, 0.2876], ["P", "18b", 0.0408, 0.3722, 0.0624], ["O", "18b", 0.0179, 0.1811, 0.0683], ["O", "18b", 0.1336, 0.4684, 0.1248], ["O", "18b", 0.1477, 0.4754, 0.001], ["O", "18b", 0.1692, 0.4827, 0.3866]], "relaxed_in": "r²SCAN", "before_relaxation": {"source": "a calculated one from the Materials Project", "space_group": "R3c", "cell": {"a": 8.602, "c": 20.738}, "sites": [["Cu", "6a", 0, 0, 0], ["Zn", "6a", 0, 0, 0.141], ["Ti", "6a", 0, 0, 0.2884], ["P", "18b", 0.0397, 0.3725, 0.0624], ["O", "18b", 0.0192, 0.1829, 0.0674], ["O", "18b", 0.1339, 0.4624, 0.1248], ["O", "18b", 0.1459, 0.4787, 0.0019], ["O", "18b", 0.1708, 0.483, 0.3875]]}}, "values": {"formation_energy_eV_per_atom": -2.2, "energy_above_hull_meV_per_atom": 62, "cohesive_energy_eV_per_atom": 5.22, "band_gap_eV": 1.1, "gap_is_direct": false, "least_direct_gap_eV": 1.22, "density_g_per_cm3": 3.6, "volume_Å3_per_atom": 11.83, "magnetic_order": "antiferromagnetic", "kind_of_order_is_decided_in_this_method": true, "net_moment_μB_per_formula_unit": 0.0, "dimensions_of_bonding": 3, "is_polar": true, "nearest_neighbours_Å": {"P–O": 1.51, "Ti–O": 1.86, "Cu–O": 1.91, "Zn–O": 2.1}, "neighbours": {"Cu": "6 O (3 at 1.91 and 3 at 2.00 Å) [CuO₆ octahedron, angles 79 to 100°]", "Zn": "6 O (3 at 2.10 and 3 at 2.18 Å)", "Ti": "6 O (3 at 1.86 and 3 at 2.03 Å) [TiO₆ octahedron, angles 79 to 96°]", "P": "4 O (1 at 1.51, 2 at 1.54 and 1 at 1.55 Å)", "O1": "1 P at 1.54 Å, 1 Cu at 2.00 Å and 1 Zn at 2.10 Å", "O2": "1 P at 1.51 Å and 1 Cu at 1.91 Å (P–O–Cu 150°)", "O3": "1 P at 1.54 Å and 1 Ti at 1.86 Å (P–O–Ti 156°)", "O4": "1 P at 1.55 Å, 1 Ti at 2.03 Å and 1 Zn at 2.18 Å"}, "shortest_distances_of_other_pairs_Å": {"Cu–Zn": 2.86, "Zn–Ti": 2.97}, "lowest_mixture_of_other_formulas": [{"formula": "TiP2O7", "space_group": "P2_1/c", "share_of_atoms": 0.417, "formation_energy_eV_per_atom": -2.691, "structure_is_by_analogy": true}, {"formula": "CuZn2(PO4)2", "space_group": "P-1", "share_of_atoms": 0.361, "formation_energy_eV_per_atom": -1.995, "structure_is_from": "OQMD"}, {"formula": "CuTi2O2(PO4)2", "space_group": "P2_1/c", "share_of_atoms": 0.104, "formation_energy_eV_per_atom": -2.578, "structure_is_from": "OQMD"}, {"formula": "Cu3(PO4)2", "space_group": "P-1", "share_of_atoms": 0.09, "formation_energy_eV_per_atom": -1.667, "structure_is_from": "the Materials Project"}, {"formula": "O2", "space_group": "C2/m", "share_of_atoms": 0.028, "formation_energy_eV_per_atom": -0.028, "structure_is_from": "the Materials Project"}], "energy_above_that_mixture_meV_per_atom": 62}, "notes_on_the_results": {"notes": ["Through its 6 O, Cu shares a face with 1 Zn, and corners with 6 P. Through its 6 O, Zn shares faces with 1 Cu and 1 Ti, and corners with 6 P. Through its 6 O, Ti shares a face with 1 Zn, and corners with 6 P. Through its 4 O, P shares corners with 2 Cu, 2 Zn and 2 Ti.", "The formation energy is relative to fcc Cu, hcp Zn, ω-Ti (lower in r²SCAN than its usual form), black P (measured enthalpies usually start from red P or else from white P, which lies higher) and O₂ molecules.", "The band gap is indirect, from Γ to the zone-boundary point k = (0, 0.5, 1). The least direct gap lies at a point near k = (0, 0.11, 0.74). Here k is in the reciprocal axes of the conventional cell.", "Without a U, the gap in r²SCAN of a compound with moments on an open d shell can be several times too narrow."]}, "run_times": {"relaxation_and_ground_state": ["The learned potential PET-MAD, first guess at the structure, which DFT may not use (36 atoms): 16 s on 4 vCPUs (AMD EPYC).", "r²SCAN single point, 2 runs (36 atoms): 23 s (50 k-points, light settings) and 37 s (3×3×3 k-mesh, spin-polarised) on 4 vCPUs (AMD EPYC).", "r²SCAN single point, 9 runs (spin-polarised): from 15 s (36 atoms, 4×4×4 k-mesh, light settings) to 69 s (72 atoms, 32 k-points, light settings) on 16 vCPUs (AMD EPYC), summing to 5.1 min.", "r²SCAN relaxation, 2 runs (36 atoms, spin-polarised): 27 s (3×3×3 k-mesh, 7 steps) and 42 s (50 k-points, 8 steps) on 16 vCPUs (AMD EPYC).", "r²SCAN single point with band energies, 3 runs (36 atoms, 98 k-points, spin-polarised): from 36 s (bands at 15 k-points) to 53 s (bands at 44 k-points) on 16 vCPUs (AMD EPYC), summing to 2.3 min.", "Together these used 2.4 vCPU-hours."]}}